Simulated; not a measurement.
{"formula": "BaCe2AgS5", "space_group": "I4/mcm", "property": "magnetic ordering temperature, exchange couplings and magnons", "method": {"name": "r²SCAN fit to collinear orders' energies, with a classical Monte Carlo", "program": "The DFT code and UppASD 6.0.2", "known_error": "Our tests had too few crystals with such spins to give its error."}, "notes": ["These values belong to the calculated collinear order, which may well not be the real one, and another order would have others.", "The couplings are from the energies of collinear orders, with the relaxed crystal held. 13 runs were made, in cells of up to 36 atoms. The k-meshes have 24 to 75 points.", "The Curie–Weiss temperature is much rougher than an ordering temperature, and can have the wrong sign where couplings compete.", "With the same couplings, quantum spins S would have mean-field and Curie–Weiss temperatures (S + 1)/S times as large as these classical ones.", "The remaining notes are on the crystal's structure and ground state.", "r²SCAN leaves the 4f electron of trivalent Ce at the Fermi level, which can make an insulator a metal. A partly filled 4f shell has several states in r²SCAN, and a calculation can end in one that is up to 0.1 eV per atom above the lowest.", "Beside the open 4f shell of trivalent Ce, Eu or Yb, the gap in r²SCAN usually opens at the 4f levels, and was 4 to 8 times too narrow in our tests on five oxides.", "r²SCAN can choose the wrong magnetic order, or give one to a crystal that really has none."], "caution": "Some of these results are doubtful; see the notes after them.", "values": {"curie_temperature_K": null}, "structure": {"cell": {"a": 7.78, "c": 14.22}, "sites": [["Ag", "4b", 0, 0.5, 0.25], ["Ba", "4a", 0, 0, 0.25], ["Ce", "8h", 0.1592, 0.6592, 0], ["S", "4c", 0, 0, 0], ["S", "16l", 0.1559, 0.6559, 0.3746]], "relaxed_in": "r²SCAN", "starting_structure": "a calculated one from the Alexandria database"}, "ground_state": {"method": "r²SCAN", "program": "dft", "energy_above_hull_meV_per_atom": 30, "magnetic_order": "ferromagnetic", "kind_of_order_is_decided_in_this_method": false}, "notes_on_the_results": {"notes": ["Because of the f moments of Ce, none of the figures below is given as a value.", "They are fitted to E = −Σ J e·e over pairs of unit vectors, so a positive J favours parallel spins. There are 6 couplings, out to 7.5 Å, which take in those of longer bonds. Of the couplings, 4 are too small to tell from none, and taken as none. The fit misses the energies by 0.97 meV per spin, where those energies span 41 meV per spin. So large a misfit could hide weak couplings that matter, so the results are rough. The spins are Ce 0.5 μB, by the orders' net moments. Spin–orbit coupling is left out, and the functional describes the f moments of Ce badly, so what follows may be far from the truth. One of the orders lies 3.0 meV per spin below the calculated order.", "The chief couplings in meV, each with the first atom's number of such neighbours: Ce–Ce +40.6 (1 at 3.50 Å), −3.7 (1 at 7.50 Å).", "All of one atom's couplings add up to: Ce +36.9 meV.", "Cooled in UppASD, the model ends in a spiral or canted state, 3.7 meV per spin below this order. That gain is 16.7% of the cooled state's energy. In that state the Ce–Ce pairs at 7.50 Å that are parallel in this order have a mean cosine of −1.00.", "In a classical Monte Carlo (UppASD) it is disordered even at a twenty-fifth of the 171 K of mean field, so no ordering temperature or magnons are given. Its couplings of over a twentieth of the strongest join the spins only into chains. The Curie–Weiss temperature is +143 K for these classical spins.", "The remaining notes are on the crystal's structure and ground state.", "The magnetic order is undecided, since the lowest states are too close to rank with confidence."]}, "run_times": {"this_property": ["r²SCAN single point, 12 runs (spin-polarised): from 15 s to 61 s (both of those: 36 atoms, 24 k-points) on 16 vCPUs, summing to 8.0 min.", "r²SCAN single point (18 atoms, 75 k-points, spin-polarised): 45 s on 4 vCPUs (Intel Xeon).", "UppASD, classical Heisenberg Monte Carlo temperature scan with the model's ground state (4 spins and 4 couplings per cell, supercells of some thousands of spins): 15 s on 16 vCPUs (Intel Xeon).", "Together these used 2.2 vCPU-hours."]}}